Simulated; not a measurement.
{"formula": "CsU2O6", "space_group": "Imma", "property": "electric field gradients and quadrupole couplings", "method": {"name": "r²SCAN+U (U = 1 eV on uranium)", "program": "dft", "known_error": "In our tests on 74 crystals, none a known magnet or with a U, 83 quadrupole couplings lay typically 10% from the measured ones, but small ones can be far off, and in four salts with nearly degenerate d orbitals Fe's Mössbauer splittings were mostly 1.6 to 3 times too large."}, "notes": ["The gradients are for atoms at rest. Vzz is the tensor's principal value of largest size. A coupling is the size of eQVzz/h, for the isotope's tabulated quadrupole moment Q (Stone, IAEA, INDC(NDS)-0833, 2021). A site's number counts its element's sites in the structure's order.", "Spin–orbit coupling is left out, which can move the gradients at and beside U. In our tests it moved some heavy elements' by next to nothing, and Bi's in Bi₂Se₃ by over half.", "The gradients are those of the magnetic state, whose order, uneven filling of the orbitals or slight distortion can give a site a gradient or an asymmetry that the structure's symmetry forbids. Where it makes a site's atoms differ, the largest is given. An NQR line leaves out the hyperfine field of that order, which would split it.", "The remaining notes are on the crystal's structure and ground state.", "The ground state's moments on uranium are the spins alone, without the orbital moments that spin–orbit coupling brings. The real moments on uranium, and their order, may be quite different, or they may vanish.", "In our tests on UO₂, CeO₂ and CeF₃, the gap in r²SCAN+U was about 1 to 3 eV too narrow (against the measured gaps in Chen and Kaltsoyannis, J. Phys. Chem. C 126, 11426, 2022; Lukens et al., Chemical Science, 2023; and Itoh et al., Journal of Luminescence, 2009).", "With spin–orbit coupling a gap in r²SCAN+U is usually too narrow, so it needn't be nearer the real one than the gap without.", "r²SCAN+U can choose the wrong magnetic order, or give one to a crystal that really has none.", "With a U, an order of the f orbitals can distort a crystal far more than it really does."], "caution": "Some of these results are doubtful; see the notes after them.", "values": {"sites": {"Cs": {"Vzz_1e21_V_per_m2": 0.122, "asymmetry": 0.35, "isotope": "133Cs", "quadrupole_coupling_size_MHz": 0.01, "highest_NQR_line_MHz": 0.002}, "U1": {"Vzz_1e21_V_per_m2": null}, "U2": {"Vzz_1e21_V_per_m2": null}, "O1": {"Vzz_1e21_V_per_m2": 1.4, "asymmetry": 0.72, "Vzz_axis": "along a", "isotope": "17O", "quadrupole_coupling_size_MHz": 0.864, "highest_NQR_line_MHz": 0.239}, "O2": {"Vzz_1e21_V_per_m2": 2.43, "asymmetry": 0.5, "Vzz_axis": "along b", "isotope": "17O", "quadrupole_coupling_size_MHz": 1.51, "highest_NQR_line_MHz": 0.433}, "O3": {"Vzz_1e21_V_per_m2": 2.15, "asymmetry": 0.61, "Vzz_axis": "towards a neighbouring U", "isotope": "17O", "quadrupole_coupling_size_MHz": 1.33, "highest_NQR_line_MHz": 0.375}}}, "structure": {"cell": {"a": 7.88, "b": 7.985, "c": 11.211}, "sites": [["Cs", "4e", 0, 0.25, 0.6226], ["U", "4a", 0, 0, 0], ["U", "4c", 0.25, 0.25, 0.25], ["O", "4e", 0, 0.25, 0.318], ["O", "4e", 0, 0.25, 0.9383], ["O", "16j", 0.1863, 0.0556, 0.1228]], "relaxed_in": "r²SCAN+U (U = 1 eV on uranium)", "starting_structure": "a calculated one from the Materials Project"}, "ground_state": {"method": "r²SCAN+U", "program": "dft", "energy_above_hull_meV_per_atom": 0, "magnetic_order": "antiferromagnetic"}, "notes_on_the_results": {"notes": ["In 10²¹ V/m², Vzz comes out as +7.14 (asymmetry 0.01) at U1 and +8.58 (asymmetry 0.89) at U2. That isn't given as a value, since the f shell may be partly filled, and this calculation can't be relied on for which of its orbitals are filled.", "By Löwdin's projections, O1's p orbital along the axis of Vzz holds 1.51 electrons, and the two across it 1.62 each on average; O2's p orbital along the axis of Vzz holds 1.49 electrons, and the two across it 1.62 each on average; O3's p orbital along the axis of Vzz holds 1.50 electrons, and the two across it 1.61 each on average. These counts move charge from anions to cations, so they compare only between sites with like neighbours, and to about 0.03 electron. In our tests an imbalance of under 0.2 electron followed the gradient poorly.", "Where the asymmetry is near 1, Vzz's sign and axis say little.", "The remaining notes are on the crystal's structure and ground state.", "The crystal's relaxation began in space group Fd-3m with 18 atoms in the primitive cell, and didn't keep that symmetry.", "The electrons with a U may settle in several states, and this is the lowest that a search found in this cell."]}, "run_times": {"this_property": ["r²SCAN+U single point with electric field gradients (18 atoms, 5×5×5 k-mesh, spin-polarised): 50 s on 16 vCPUs (AMD EPYC).", "r²SCAN+U single point (18 atoms, 5×5×5 k-mesh, spin-polarised): 40 s on 16 vCPUs (AMD EPYC).", "Together these used 24 vCPU-minutes."]}}